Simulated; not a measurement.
{"material": "amorphous Sc₀.₉Hf₀.₁O₁.₅₅ on Si", "family": "amorphous insulators on silicon, germanium and other cubic channels", "design": {"channel": "Si", "host": "Sc", "guest": "Hf", "share": 0.1, "nitrogen": 0}, "what": "one cell of amorphous Sc₀.₉Hf₀.₁O₁.₅₅", "formula": "Hf4Sc36O62", "method": "Quenched from the melt with the learned potential PET-MAD, which also gave the vibrations, and relaxed with its cell in r²SCAN (our DFT code). The gap with vibrations is from one snapshot, so its difference from the gap at rest is noisy. A gap is at Γ. It passes over one filled level for every 20 anions, and up to as many empty ones that are spread over fewer than ten atoms. Our DFT code is version 0.2.0, and VASP is version 6.6.1, in our patched build r10. PET-MAD gives forces in two ways, as the gradient of its energy and by a quicker direct prediction, which needn't agree with it. This cell was quenched with the gradient, and the glasses in the method's own check against measurements with the direct forces. The optical permittivity is from r²SCAN in VASP.", "check_against_measurements": {"summary": "This method failed its check, against internal photoemission from one group on 12 channels and photoemission from seven groups on silicon. Between channels, a change in the insulator's conduction edge over the channel's valence edge was 0.68 eV off (root mean square), where 0.5 was allowed and predicting no change gives 0.70. A change of insulator was 0.69 eV off for electrons, against 0.64, and 0.87 for holes, against 0.92. Without silica, both were about twice as far off as predicting no change. Against internal photoemission, the conduction edges of insulators other than silica lay 0.5 eV too low on silicon, on average, and 0.5 eV too high on germanium. Barriers for holes were 0.7 eV too high on average, and Al₂O₃'s and HfO₂'s on silicon 0.9 to 2.3 eV too high. Nine of the alloy channels weren't compared, SiGe among them. The channel's gap, which the barrier for electrons subtracts, is unchecked, as are the density, the permittivity and the bonds.", "properties": {}}, "caveats": ["By our own rule, a cell is partly crystallised if its cations' strongest Bragg peak is over half a perfect crystal's. Glassy ones have 0.15 to 0.4 of it, and some lie between.", "The hybrid's gaps of these glasses can miss those of real films by about 2 eV either way. Silica's is 9.9 eV against a measured 8.9 (Afanas'ev and Stesmans, 2000)."], "quench_ps": 14.1, "partly_crystallised": false, "density_g_cm3": 4.458, "optical_permittivity_zz": 4.271, "gap_ev": {"r2scan": 4.262, "hse06": 5.49, "dielectric_dependent_pbe0": 6.096, "dielectric_dependent_pbe0_with_vibrations": 5.671}, "cations": {"Hf": {"anions_around": 6.5, "median_bond_angstrom": 2.107}, "Sc": {"anions_around": 6.028, "median_bond_angstrom": 2.108}}, "largest_force_left_ev_angstrom": 0.025, "structure_from_learned_potential": {"lattice_angstrom": [[10.744, 0.0, 0.0], [0.0, 10.744, 0.0], [0.0, 0.0, 10.744]], "sites_fractional": [["O", 0.3788, 0.4854, 0.6885], ["Sc", 0.0169, 0.1353, 0.623], ["Sc", 0.5522, 0.168, 0.5199], ["O", 0.9445, 0.1264, 0.4506], ["Sc", 0.4849, 0.3189, 0.7831], ["O", 0.1687, 0.2076, 0.5179], ["O", 0.7918, 0.5268, 0.8412], ["Sc", 0.7795, 0.4096, 0.5396], ["O", 0.2676, 0.7353, 0.8379], ["O", 0.5224, 0.7325, 0.699], ["Sc", 0.7715, 0.1962, 0.7673], ["O", 0.9684, 0.5694, 0.1605], ["O", 0.5339, 0.7004, 0.9564], ["O", 0.6178, 0.8393, 0.4192], ["Sc", 0.7562, 0.7097, 0.467], ["Sc", 0.4465, 0.5549, 0.0452], ["O", 0.1062, 0.2566, 0.9774], ["O", 0.6545, 0.5614, 0.5411], ["Sc", 0.963, 0.4196, 0.7795], ["O", 0.141, 0.6733, 0.6386], ["O", 0.8043, 0.3153, 0.1231], ["Sc", 0.2203, 0.8369, 0.4103], ["O", 0.3884, 0.7413, 0.4689], ["Sc", 0.4281, 0.835, 0.8571], ["O", 0.1509, 0.9398, 0.5448], ["O", 0.8692, 0.2979, 0.8953], ["O", 0.6761, 0.5275, 0.0955], ["O", 0.4003, 0.2292, 0.6303], ["O", 0.9351, 0.6927, 0.4417], ["O", 0.8575, 0.0483, 0.6811], ["Sc", 0.7124, 0.3981, 0.965], ["Sc", 0.4979, 0.8833, 0.5722], ["Sc", 0.6308, 0.6268, 0.8153], ["O", 0.5487, 0.4694, 0.8791], ["O", 0.9024, 0.2879, 0.6537], ["O", 0.0524, 0.5652, 0.8763], ["O", 0.4584, 0.5949, 0.2444], ["Sc", 0.0491, 0.2932, 0.3808], ["O", 0.0732, 0.0138, 0.0367], ["Sc", 0.9557, 0.7417, 0.261], ["Sc", 0.2806, 0.3196, 0.0664], ["O", 0.3269, 0.9544, 0.9757], ["O", 0.0664, 0.7681, 0.0619], ["O", 0.3568, 0.9255, 0.6985], ["O", 0.2805, 0.6908, 0.1115], ["Sc", 0.484, 0.7708, 0.2953], ["Hf", 0.9371, 0.1881, 0.0443], ["O", 0.774, 0.7691, 0.8901], ["Sc", 0.2849, 0.075, 0.6033], ["Sc", 0.9783, 0.0376, 0.2918], ["Sc", 0.9397, 0.8917, 0.9757], ["O", 0.3429, 0.8966, 0.2607], ["Sc", 0.5167, 0.419, 0.2993], ["Sc", 0.8175, 0.4833, 0.2348], ["O", 0.7861, 0.8032, 0.6397], ["Sc", 0.6943, 0.209, 0.2485], ["O", 0.3091, 0.1453, 0.1358], ["O", 0.4907, 0.2379, 0.3507], ["Sc", 0.9007, 0.691, 0.757], ["Sc", 0.0455, 0.5675, 0.5052], ["O", 0.1962, 0.4512, 0.1741], ["O", 0.0041, 0.8364, 0.8062], ["O", 0.4001, 0.4658, 0.4422], ["O", 0.1025, 0.8998, 0.2699], ["Sc", 0.7043, 0.7144, 0.0803], ["Sc", 0.7315, 0.9282, 0.7874], ["O", 0.8404, 0.0508, 0.9218], ["O", 0.9185, 0.4241, 0.4057], ["Hf", 0.2254, 0.5618, 0.7783], ["O", 0.4532, 0.3796, 0.1249], ["Sc", 0.1658, 0.8476, 0.7155], ["Sc", 0.4144, 0.0873, 0.2698], ["Sc", 0.4711, 0.5944, 0.563], ["Hf", 0.1248, 0.5863, 0.0546], ["Sc", 0.5001, 0.0991, 0.9829], ["Sc", 0.7146, 0.9398, 0.2444], ["O", 0.1377, 0.4152, 0.6894], ["O", 0.8581, 0.9013, 0.3657], ["O", 0.6873, 0.0936, 0.3964], ["O", 0.1655, 0.437, 0.4281], ["Sc", 0.7883, 0.9897, 0.5164], ["O", 0.6922, 0.3782, 0.3475], ["O", 0.0332, 0.2072, 0.2209], ["Sc", 0.2051, 0.1059, 0.9238], ["O", 0.8401, 0.8388, 0.1293], ["O", 0.8296, 0.0834, 0.1833], ["O", 0.15, 0.074, 0.7505], ["O", 0.3672, 0.219, 0.9013], ["Hf", 0.2166, 0.874, 0.1119], ["O", 0.59, 0.8315, 0.1613], ["O", 0.15, 0.6746, 0.3554], ["O", 0.5705, 0.9628, 0.88], ["O", 0.4141, 0.0274, 0.4686], ["Sc", 0.2751, 0.3635, 0.5629], ["O", 0.65, 0.2917, 0.6386], ["O", 0.6254, 0.0145, 0.6296], ["Sc", 0.2715, 0.5482, 0.3117], ["O", 0.5725, 0.0869, 0.1604], ["O", 0.2822, 0.493, 0.9509], ["O", 0.9055, 0.537, 0.6355], ["O", 0.6199, 0.2301, 0.8905], ["O", 0.7628, 0.6603, 0.2787]]}, "structure_after_r2scan": {"lattice_angstrom": [[10.697, 0.017, -0.013], [0.017, 10.888, 0.277], [-0.013, 0.277, 10.639]], "sites_fractional": [["O", 0.3792, 0.4829, 0.688], ["Sc", 0.0119, 0.1278, 0.6332], ["Sc", 0.5525, 0.1652, 0.5224], ["O", 0.9412, 0.1204, 0.4582], ["Sc", 0.4909, 0.3196, 0.7803], ["O", 0.1613, 0.2117, 0.5316], ["O", 0.7925, 0.5308, 0.8422], ["Sc", 0.777, 0.4085, 0.5414], ["O", 0.2622, 0.7363, 0.8419], ["O", 0.5196, 0.7303, 0.6942], ["Sc", 0.7785, 0.1946, 0.7865], ["O", 0.9692, 0.5701, 0.1539], ["O", 0.532, 0.7005, 0.9547], ["O", 0.6107, 0.8352, 0.409], ["Sc", 0.7615, 0.7127, 0.4629], ["Sc", 0.4455, 0.5557, 0.0448], ["O", 0.1103, 0.259, 0.9738], ["O", 0.6567, 0.5607, 0.5385], ["Sc", 0.9643, 0.4232, 0.7795], ["O", 0.1576, 0.6886, 0.6185], ["O", 0.8092, 0.3184, 0.1314], ["Sc", 0.205, 0.8164, 0.4272], ["O", 0.3846, 0.7367, 0.4653], ["Sc", 0.4243, 0.8382, 0.8602], ["O", 0.1468, 0.9463, 0.5422], ["O", 0.8697, 0.3078, 0.9034], ["O", 0.6762, 0.5281, 0.0971], ["O", 0.4006, 0.227, 0.6305], ["O", 0.9429, 0.6957, 0.4405], ["O", 0.8452, 0.0455, 0.6901], ["Sc", 0.7122, 0.4014, 0.9689], ["Sc", 0.4904, 0.8778, 0.5612], ["Sc", 0.6283, 0.6282, 0.8148], ["O", 0.5494, 0.4693, 0.8775], ["O", 0.9086, 0.285, 0.6632], ["O", 0.0532, 0.5712, 0.8673], ["O", 0.4618, 0.593, 0.2418], ["Sc", 0.0468, 0.2902, 0.3872], ["O", 0.0805, 0.0136, 0.043], ["Sc", 0.9577, 0.7382, 0.2534], ["Sc", 0.2809, 0.3229, 0.0614], ["O", 0.3284, 0.9539, 0.978], ["O", 0.0656, 0.7715, 0.0633], ["O", 0.355, 0.922, 0.6955], ["O", 0.2829, 0.6918, 0.1126], ["Sc", 0.4766, 0.7691, 0.2871], ["Hf", 0.9418, 0.1937, 0.0521], ["O", 0.7677, 0.7665, 0.8872], ["Sc", 0.2835, 0.0758, 0.6013], ["Sc", 0.9811, 0.0329, 0.3017], ["Sc", 0.9437, 0.9017, 0.9732], ["O", 0.3385, 0.8982, 0.2652], ["Sc", 0.5195, 0.4178, 0.3002], ["Sc", 0.8198, 0.4833, 0.2354], ["O", 0.7846, 0.8022, 0.6344], ["Sc", 0.6934, 0.2087, 0.2508], ["O", 0.3146, 0.1458, 0.1282], ["O", 0.493, 0.236, 0.3462], ["Sc", 0.8967, 0.6901, 0.761], ["Sc", 0.0486, 0.5606, 0.5048], ["O", 0.1963, 0.4521, 0.1657], ["O", 0.9989, 0.8359, 0.8053], ["O", 0.4024, 0.4621, 0.443], ["O", 0.0967, 0.8901, 0.2759], ["Sc", 0.703, 0.7163, 0.079], ["Sc", 0.718, 0.9202, 0.7746], ["O", 0.8557, 0.0691, 0.9309], ["O", 0.9202, 0.4261, 0.4095], ["Hf", 0.2286, 0.5701, 0.7699], ["O", 0.4531, 0.3812, 0.1258], ["Sc", 0.1634, 0.8533, 0.7176], ["Sc", 0.4144, 0.0861, 0.2717], ["Sc", 0.4734, 0.5913, 0.5582], ["Hf", 0.1266, 0.5942, 0.0471], ["Sc", 0.5009, 0.098, 0.9846], ["Sc", 0.7121, 0.9394, 0.2383], ["O", 0.1348, 0.4354, 0.6777], ["O", 0.8515, 0.899, 0.3682], ["O", 0.6864, 0.0941, 0.3998], ["O", 0.1666, 0.4307, 0.4229], ["Sc", 0.7894, 0.9888, 0.5168], ["O", 0.6949, 0.3736, 0.3538], ["O", 0.0417, 0.203, 0.2297], ["Sc", 0.2095, 0.1087, 0.928], ["O", 0.8379, 0.8433, 0.1234], ["O", 0.8335, 0.0852, 0.1891], ["O", 0.1511, 0.0633, 0.7568], ["O", 0.3701, 0.2221, 0.8976], ["Hf", 0.2156, 0.8736, 0.1183], ["O", 0.5882, 0.8325, 0.1539], ["O", 0.1492, 0.6638, 0.3461], ["O", 0.5684, 0.9666, 0.878], ["O", 0.4112, 0.0331, 0.468], ["Sc", 0.2752, 0.3642, 0.5656], ["O", 0.6509, 0.2853, 0.6431], ["O", 0.6181, 0.0, 0.6211], ["Sc", 0.2719, 0.5426, 0.3038], ["O", 0.575, 0.0834, 0.1643], ["O", 0.284, 0.4987, 0.9453], ["O", 0.9033, 0.5402, 0.6347], ["O", 0.6228, 0.2316, 0.9005], ["O", 0.7685, 0.6592, 0.2764]]}, "run_times": ["r²SCAN and HSE06 on the channel's crystal in our DFT code (8 atoms): 26 s on 16 vCPUs (Intel Xeon).", "melt and quench of the insulator on the channel with PET-MAD, 10 runs (224 atoms): 501 to 1,150 s each on 16 vCPUs (AMD EPYC, Intel Xeon).", "r²SCAN relaxation of the stack in our DFT code, 10 runs (224 atoms): 119 to 291 s each on 16 vCPUs (AMD EPYC, Intel Xeon).", "melt, quench and vibrations of the glass with PET-MAD, on its energy's gradient, 6 runs (102 atoms): 3,216 to 3,422 s each on 4 vCPUs (AMD EPYC).", "r²SCAN relaxation of the glass in our DFT code, 6 runs (102 atoms): 99 to 364 s each on 16 vCPUs (AMD EPYC, Intel Xeon).", "levels of the glass in our DFT code, once with HSE06 and twice with dielectric-dependent PBE0, 6 runs (102 atoms): 212 to 529 s each on 16 vCPUs (AMD EPYC, Intel Xeon)."]}